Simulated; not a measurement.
{"formula": "Tb2Ti2O5S2", "space_group": "I4/mmm", "property": "point defect", "of": {"defect": "O on S's site"}, "method": {"name": "DD-RSH-CAM supercell at one k-point, with the atoms held where r²SCAN left them after a search in PBEsol, and corrected for its size", "program": "VASP 6.6.1, with our DFT code for the band gap and the permittivities, and pydefect 0.10.1 for the correction"}, "notes": ["Charges from +2 to −2 were calculated, in a supercell of 99 atoms whose images lie 11.3 Å apart. There, at one mean-value k-point, away from Γ, VASP relaxed 16 defect structures with PBEsol, and then, with r²SCAN, the best at each charge that the defect held. A relaxation stops, often at its first step in the second functional, once it is predicted to gain under 4 meV more in the first or 8 meV in the second, and that gain is counted. One that runs out of steps may have up to 50 meV left. The size correction (after Kumagai and Oba) uses a static permittivity of 24 to 42 by axis.", "An electron that might trap itself beside it wasn't sought.", "The remaining notes are on the crystal's structure and ground state.", "Tb is calculated as trivalent, with its 4f electrons held in the core, so their moment and levels are left out. Its PAW file is pslibrary's, regenerated with an added f projector that was set by agreement with VASP.", "Tb's filled 4f level can really lie above the anions' bands, and narrow the gap greatly."], "caution": "Some of these results are doubtful; see the notes after them.", "structure": {"cell": {"a": 3.778, "c": 22.951}, "sites": [["Tb", "4e", 0, 0, 0.3339], ["Ti", "4e", 0, 0, 0.0783], ["O", "2a", 0, 0, 0], ["O", "8g", 0, 0.5, 0.099], ["S", "4e", 0, 0, 0.2046]], "relaxed_in": "r²SCAN", "starting_structure": "a measured one from the Crystallography Open Database"}, "values": {"stable_charges": null, "transition_levels": null}, "ground_state": {"method": "r²SCAN", "program": "our DFT code", "energy_above_hull_meV_per_atom": 0, "magnetic_order_without_4f_moments": "none"}, "notes_on_the_results": {"notes": ["VASP then ran DD-RSH-CAM on two of the defect's structures and on the perfect cell, with the atoms held. Those are the states that were stable in r²SCAN or might become so, and the hybrid hasn't tested any other charge. The valence-band top is the perfect cell's highest level, moved by r²SCAN's step from its k-point to the true top, and the gap of 2.6 eV is DD-RSH-CAM's by our DFT code. The 4f electrons of Tb are held in the core, so any band edge, level or trapping that they would bring is left out. DD-RSH-CAM's share of exact exchange falls from 100% at short range to 16% at long range, which is the inverse of the crystal's electronic permittivity, and is half way between at 0.4 Å. Where a band edge is made of d levels whose shell isn't full, DD-RSH-CAM's gap can be far too wide: by 1 to 3 eV in the monoxides from MnO to NiO (Liu et al., 2020, J. Phys.: Condens. Matter 32, 015502). In our tests it is 0.7 eV too wide in TiO₂, whose shell is empty, and in LiCoO₂, whose cobalt has no moment, it is 6.5 eV where HSE06 gives 4.2.", "Its levels in DD-RSH-CAM aren't settled, since at a charge of +1 a carrier has a wide orbital, which in so small a cell gains up to 0.3 eV too much by exchange with itself.", "Counting from the valence-band top, the study from r²SCAN's energies, in HSE06's gap of 1.9 eV, has (+1/0) at 0.04 eV. That puts (+1/0) 1.85 eV below HSE06's conduction-band bottom. That study's energy at a charge of +1 isn't plain r²SCAN's, whose self-interaction tends to spread a carrier. The trapped hole's energy is taken from its orbital, as calculated in the same structure without that carrier.", "These further numbers aren't settled. By DD-RSH-CAM's own states, at +1 and 0, (+1/0) lies 0.19 eV above the valence-band top. The energy of so spread a hole depends on the cell. At its one k-point, the perfect crystal's highest filled level lies 0.13 eV below the valence-band top, and the hole gains up to 0.25 eV by exchange with itself.", "The remaining notes are on the crystal's structure and ground state.", "At its size, the gap in r²SCAN is typically 20 to 40% too narrow, by our tests, and can be under half the real one."], "on_the_method": {"known_error": "This sort of defect wasn't checked systematically, but donors' levels deeper than 0.1 eV were 0.4 eV from measured ones on average, and anion vacancies' 0.2 eV."}}, "run_times": {"this_property": ["Our DFT code, r²SCAN DFPT permittivity and Born charges with their ground state (11 atoms, 128 k-points, 512-point k-mesh for the field's response in a reduced basis, 1,536-point k-mesh for the sum of the electric susceptibility): 3.9 min on 16 vCPUs (AMD EPYC).", "Our DFT code, RPA@r²SCAN dielectric matrix at one q-point with its ground state (11 atoms, 9 k-points, 683 empty bands, 150 eV screening cutoff): 13 s on 16 vCPUs (AMD EPYC).", "Our DFT code, DD-RSH-CAM single point (11 atoms, 147 k-points): 59 s on 16 vCPUs (AMD EPYC).", "Our DFT code, DD-RSH-CAM's screened stand-in single point with band energies (11 atoms, 147 k-points, bands at 1 k-point): 1.9 min on 16 vCPUs (AMD EPYC).", "Our DFT code, r²SCAN single point (11 atoms, 72 k-points): 11 s on 4 vCPUs (AMD EPYC).", "Our DFT code, HSE06 single point with band energies (11 atoms, 147 k-points, bands at 1 k-point): 84 s on 16 vCPUs (AMD EPYC).", "Our DFT code, r²SCAN single point with band energies (11 atoms, 144 k-points, bands at 4 k-points): 11 s on 4 vCPUs (AMD EPYC).", "Our DFT code, r²SCAN DFPT Γ-point phonons, permittivity and Born charges with their ground state (11 atoms, 128 k-points, 512-point k-mesh for the field's response in a reduced basis, 1,536-point k-mesh for the sum of the electric susceptibility): 8.1 min on 16 vCPUs (AMD EPYC).", "pydefect, finite-size charge corrections, 21 runs: 2 to 6 s each on 4 vCPUs (AMD EPYC), summing to 66 s.", "Its runs, timed or not, include those on the perfect crystal, and the semilocal search for the defect's structures."]}}